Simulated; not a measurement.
{"formula": "Sr2Pd6Bi", "space_group": "C2/m", "property": "orbital make-up of the electronic states", "method": {"name": "r²SCAN, with Löwdin's projections of the states", "program": "our DFT code", "known_error": "In our tests on 61 crystals, our DFT code and VASP agreed within 0.05 eV on a centre and 1 point on a share nine times in ten, but another choice of orbitals often changes a share by 10 to 60% of itself, and typically moves a centre by 0.1 eV, or by 0.3 for an early metal's d and 0.7 for a metal's p."}, "notes": ["Our DFT code projects the states on free atoms' orbitals, made orthogonal by Löwdin's method, and our own script averages over energy, so counts and shares are approximate.", "A shell's centre is the mean energy of the middle 80% of its filled states, over all its element's atoms, and its marks are the means around their 10% and 90% points. Its count includes its share of the bonds, so a formally empty shell has one too.", "Energies are from the Fermi level, and states are counted down to −12 eV, or −17 for Bi 6s and Bi 6p. A shell may have gaps between its marks, so its centre is a mean and needn't be a level. Weight in a distant band can pull a mark far out, and the centre too.", "Densities of states are of both spins, and are converged to about 5%, except beside narrow peaks and in dips. Those at the Fermi level are averaged over about 0.1 eV, so beside a steep edge they take in its tail.", "The rest of the states lies in shells that aren't named, such as most elements' outer s, or in no orbital, as between the atoms. Most metals' empty p shells aren't projected on, so their neighbours' counts and shares take in part of that weight.", "The empty d shell of Sr is projected on for the shares, and not for the counts.", "The d shell of Sr is wide enough to take in part of the neighbours' states, so its weight at the Fermi level can be too high.", "These states are calculated without spin–orbit coupling, which would split Bi 6p."], "values": {"filled_shells": {"Pd 4d": {"electrons_per_atom": 9.5, "centre_eV": -2.61, "lower_mark_eV": -4.1, "upper_mark_eV": -1.2}, "Bi 6s": {"electrons_per_atom": 1.7, "centre_eV": -11.73, "lower_mark_eV": -12.0, "upper_mark_eV": -5.9}, "Bi 6p": {"electrons_per_atom": 3.4, "centre_eV": -3.76, "lower_mark_eV": -5.3, "upper_mark_eV": -0.8}}, "states_at_the_fermi_level_per_eV_per_atom": 0.51, "mean_states_per_eV_per_atom_in_ranges_from_the_fermi_level": {"−1.5 to 0 eV": 0.88, "−0.3 to 0 eV": 0.43, "0 to 0.3 eV": 0.56, "0 to 1.5 eV": 0.36}, "shares_at_the_fermi_level_percent": {"Pd 4d": 48, "Bi 6p": 18, "Sr 4d": 12, "Bi 6s": 2, "the rest": 20}, "states_at_the_fermi_level_per_eV_per_atom_of_its_element": {"Sr 4d": 0.27, "Pd 4d": 0.37, "Bi 6s": 0.078, "Bi 6p": 0.84}}, "structure": {"cell": {"a": 10.265, "b": 5.869, "c": 6.41, "beta": 104.44}, "sites": [["Sr", "4i", 0.3627, 0, 0.1783], ["Pd", "4i", 0.1186, 0, 0.6685], ["Pd", "8j", 0.1444, 0.2661, 0.3246], ["Bi", "2a", 0, 0, 0]], "relaxed_in": "r²SCAN", "starting_structure": "a calculated one from the Alexandria database"}, "ground_state": {"method": "r²SCAN", "program": "our DFT code", "energy_above_hull_meV_per_atom": 45, "magnetic_order": "none"}, "notes_on_the_results": {"notes": ["Within 1.5 eV of the Fermi level the density of states, per eV and atom and averaged over about 0.1 eV, is highest (1.82) at the lower end of that range. Within 1.5 eV of the Fermi level it is lowest (0.12) at +0.75 eV."]}, "run_times": {"this_property": ["Our DFT code, r²SCAN single point with density of states, 2 runs (9 atoms, 294 k-points, 1,859-point k-mesh for the density of states): 39 to 46 s each on 16 vCPUs (AMD EPYC).", "Of these, the runs added for the analysis of the shells (methods run: r²SCAN) used 12 vCPU-minutes.", "Of these, the runs added for the analysis of the Fermi level (methods run: r²SCAN) used 10 vCPU-minutes.", "A calculation may also rest on runs that weren't added for it."]}}